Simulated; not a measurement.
{"formula": "Ca2RuO4", "space_group": "P2_1/c", "property": "phonon spectrum", "method": {"name": "harmonic phonons by finite displacements in r²SCAN", "program": "The DFT code for the forces and phonopy 4.13 for the interpolation, with our own scripts for the force constants and sums", "known_error": "In our tests on crystals that r²SCAN makes magnetic metals, the highest optical frequency at Γ, without any longitudinal shift, was typically 4% from the measured one and at worst 19% (12 crystals), but it gave a stable ferromagnet (hcp Co) a large imaginary mode in two programs."}, "notes": ["The force constants are from frozen waves at 8 distinct wavevectors, on a superlattice that is at least 10 Å across.", "The electrons are smeared by 0.15 eV, which weakens any anomaly that comes from the Fermi surface.", "The sums over the modes are given whether or not the crystal survives to each temperature, and leave out anharmonicity, thermal expansion, the electrons' part and the spins' part.", "The k-points can move a metal's low modes far: in our tests a denser mesh raised one by half in one metal, and made a large imaginary one real in another.", "The spectrum is that of this magnetic state, and weak moments that the real metal lacks could hide an instability.", "An instability that the Fermi surface causes between the calculated wavevectors could be missed, as could a weak one to a uniform strain.", "The Debye temperature is that of a Debye spectrum with the same mean frequency, and can lie far from the usual one, which rests on the sound waves.", "The dispersion's lines are in the reciprocal axes of the conventional cell, and run from Γ up to the wave that doubles the primitive cell. A point with * is interpolated, which is least sure for the lowest branches, and can make a real mode imaginary.", "Wavevectors q are in the reciprocal axes of the conventional cell.", "The remaining notes are on the crystal's structure and ground state.", "Without a U, r²SCAN can turn an insulating oxide or halide with moments into a metal.", "r²SCAN can give a metal moments that are too large, or that the real one lacks, and can choose the wrong order."], "caution": "Some of these results are doubtful; see the notes after them.", "values": {"has_imaginary_modes": false, "highest_frequency_cm-1": 682, "optical_frequencies_at_gamma_cm-1": [128, 137, 161, 168, 171, 181, 195, 196, 200, 206, 244, 245, 245, 254, 260, 271, 273, 280, 299, 303, 307, 321, 328, 337, 361, 375, 391, 394, 423, 443, 455, 487, 502, 510, 585, 591, 610, 621, 681], "frequencies_at_zone_boundary_cm-1": {"q = (0, 1/2, 1/2)": [50, 50, 114, 114, 122, 122, 149, 149, 179, 179, 184, 184, 189, 189, 239, 239, 253, 253, 284, 284, 300, 300, 322, 322, 350, 350, 361, 361, 384, 384, 424, 424, 453, 453, 522, 522, 530, 530, 605, 605, 623, 623], "q = (1/2, 1/2, 0)": [53, 53, 136, 136, 154, 154, 157, 157, 181, 181, 192, 192, 207, 207, 224, 224, 250, 250, 272, 272, 280, 280, 323, 323, 336, 336, 354, 354, 372, 372, 433, 433, 455, 455, 475, 475, 562, 562, 610, 610, 660, 660], "q = (1/2, 0, 1/2)": [67, 67, 98, 98, 141, 141, 151, 151, 197, 197, 209, 209, 230, 230, 234, 234, 257, 257, 277, 277, 297, 297, 304, 304, 327, 327, 357, 357, 375, 375, 408, 408, 453, 453, 482, 482, 558, 558, 617, 617, 649, 649], "q = (0, 0, 1/2)": [71, 71, 126, 126, 132, 132, 153, 153, 179, 179, 212, 212, 223, 223, 248, 248, 256, 256, 262, 262, 291, 291, 323, 323, 330, 330, 343, 343, 382, 382, 419, 419, 453, 453, 484, 484, 551, 551, 617, 617, 649, 649], "q = (1/2, 1/2, 1/2)": [82, 82, 91, 91, 122, 122, 139, 139, 166, 166, 182, 182, 206, 206, 245, 245, 247, 247, 290, 290, 304, 304, 333, 333, 346, 346, 352, 352, 387, 387, 419, 419, 448, 448, 511, 511, 544, 544, 604, 604, 622, 622], "q = (1/2, 0, 0)": [86, 86, 110, 111, 147, 152, 159, 169, 175, 187, 192, 210, 215, 219, 233, 251, 254, 258, 264, 272, 275, 282, 303, 305, 327, 338, 342, 357, 367, 386, 402, 426, 450, 462, 470, 502, 502, 591, 609, 620, 621, 682], "q = (0, 1/2, 0)": [91, 91, 115, 115, 119, 119, 134, 134, 170, 170, 202, 202, 215, 215, 240, 240, 250, 250, 286, 286, 306, 306, 308, 308, 341, 341, 347, 347, 365, 365, 423, 423, 444, 444, 494, 494, 555, 555, 611, 611, 659, 659]}, "dispersion_cm-1": {"(ζ, 0, 0)": {"ζ = 0": [0, 0, 0, 128, 137, 161, 168, 171, 181, 195, 196, 200, 206, 244, 245, 245, 254, 260, 271, 273, 280, 299, 303, 307, 321, 328, 337, 361, 375, 391, 394, 423, 443, 455, 487, 502, 510, 585, 591, 610, 621, 681], "ζ = 1/4*": [50, 50, 94, 128, 134, 155, 155, 167, 190, 194, 195, 202, 219, 221, 233, 240, 251, 265, 270, 276, 281, 294, 301, 305, 321, 336, 338, 359, 378, 381, 400, 425, 446, 458, 480, 501, 507, 590, 603, 610, 621, 682], "ζ = 1/2": [86, 86, 110, 111, 147, 152, 159, 169, 175, 187, 192, 210, 215, 219, 233, 251, 254, 258, 264, 272, 275, 282, 303, 305, 327, 338, 342, 357, 367, 386, 402, 426, 450, 462, 470, 502, 502, 591, 609, 620, 621, 682]}, "(0, ζ, 0)": {"ζ = 0": [0, 0, 0, 128, 137, 161, 168, 171, 181, 195, 196, 200, 206, 244, 245, 245, 254, 260, 271, 273, 280, 299, 303, 307, 321, 328, 337, 361, 375, 391, 394, 423, 443, 455, 487, 502, 510, 585, 591, 610, 621, 681], "ζ = 1/4*": [57, 71, 79, 121, 140, 145, 156, 158, 163, 172, 177, 194, 216, 233, 239, 249, 254, 272, 273, 279, 297, 299, 309, 320, 323, 337, 342, 353, 365, 378, 402, 429, 439, 453, 490, 499, 529, 576, 599, 611, 634, 677], "ζ = 1/2": [91, 91, 115, 115, 119, 119, 134, 134, 170, 170, 202, 202, 215, 215, 240, 240, 250, 250, 286, 286, 306, 306, 308, 308, 341, 341, 347, 347, 365, 365, 423, 423, 444, 444, 494, 494, 555, 555, 611, 611, 659, 659]}, "(0, 0, ζ)": {"ζ = 0": [0, 0, 0, 128, 137, 161, 168, 171, 181, 195, 196, 200, 206, 244, 245, 245, 254, 260, 271, 273, 280, 299, 303, 307, 321, 328, 337, 361, 375, 391, 394, 423, 443, 455, 487, 502, 510, 585, 591, 610, 621, 681], "ζ = 1/4*": [49, 78, 93, 106, 132, 156, 159, 161, 177, 194, 203, 205, 208, 225, 240, 249, 259, 265, 272, 275, 286, 289, 303, 320, 326, 327, 352, 360, 374, 381, 395, 427, 445, 459, 489, 495, 523, 572, 601, 621, 623, 673], "ζ = 1/2": [71, 71, 126, 126, 132, 132, 153, 153, 179, 179, 212, 212, 223, 223, 248, 248, 256, 256, 262, 262, 291, 291, 323, 323, 330, 330, 343, 343, 382, 382, 419, 419, 453, 453, 484, 484, 551, 551, 617, 617, 649, 649]}}, "density_of_states": {"bin_width_cm-1": 40, "percent_of_modes": [0, 3, 5, 9, 10, 9, 11, 8, 11, 5, 5, 5, 4, 3, 2, 7, 2, 0]}, "mean_frequency_cm-1": 318, "mean_frequency_by_element_cm-1": {"Ca": 205, "Ru": 252, "O": 391}, "debye_temperature_of_the_mean_frequency_K": 609, "widest_gap_cm-1": 0, "zero_point_energy_meV_per_atom": 59.1, "vibrational_free_energy_meV_per_atom": {"50 K": 59, "100 K": 57, "200 K": 48, "298 K": 31, "600 K": -60, "1000 K": -238}, "vibrational_entropy_J_per_K_mol_atoms": {"50 K": 1.1, "100 K": 4.7, "200 K": 13.3, "298 K": 20.7, "600 K": 36.1, "1000 K": 48.4}, "isochoric_heat_capacity_J_per_K_mol_atoms": {"50 K": 2.7, "100 K": 8.4, "200 K": 16.4, "298 K": 20.1, "600 K": 23.5, "1000 K": 24.4}, "isochoric_specific_heat_at_298_K_J_per_g_K": 0.575, "mean_on_site_force_constant_N_per_m": {"Ca": 117, "Ru": 474, "O": 166}, "rms_displacement_along_one_axis_at_298_K_Å": {"Ca": 0.097, "Ru": 0.061, "O": 0.094}, "rms_displacement_along_one_axis_at_0_K_Å": {"Ca": 0.051, "Ru": 0.03, "O": 0.059}, "rms_displacement_by_axis_at_298_K_Å": {"Ca": {"a": 0.082, "b": 0.102, "c": 0.11}, "Ru": {"a": 0.062, "b": 0.057, "c": 0.061}, "O": {"a": 0.092, "b": 0.092, "c": 0.099}}}, "measured": ["Measured on Ca2RuO4 (orthorhombic S-Pbca layered perovskite): Debye temperature 400 K (single crystal, calorimetric, relaxation calorimetry)."], "structure": {"cell": {"a": 6.587, "b": 5.392, "c": 5.359, "beta": 112.57}, "sites": [["Ca", "4e", 0.3018, 0.0145, 0.6794], ["Ru", "2a", 0, 0, 0], ["O", "4e", 0.04, 0.6962, 0.8229], ["O", "4e", 0.3313, 0.0541, 0.1442]], "relaxed_in": "r²SCAN", "starting_structure": "a calculated one from the Materials Project"}, "ground_state": {"method": "r²SCAN", "program": "dft", "energy_above_hull_meV_per_atom": 24, "magnetic_order": "ferromagnetic"}, "notes_on_the_results": {"notes": ["The zone's boundary is listed only where a wave doubles the cell. The softest mode there has 60% of its kinetic energy on Ca, 22% on O and 18% on Ru. Ca moves furthest.", "The spectrum has no gap wider than 6 cm⁻¹.", "It's calculated as a metal, without LO–TO splitting, so if the real crystal has a gap, the top of each band of modes may be too low.", "The forces are those of its calculated ferromagnetic order at 0 K.", "The remaining notes are on the crystal's structure and ground state.", "The crystal's relaxation began in space group Cmce with 14 atoms in the primitive cell, and didn't keep that symmetry.", "The gap depends on the magnetic order: on the k-points of the final runs in r²SCAN, an order with opposed spins at +6.4 meV per Ru has a gap of about 0.6 eV, where the given order has none.", "The ground state leaves out spin–orbit coupling, which is strong on Ru, and can change or remove the moments, and with them the order and any gap."]}, "run_times": {"this_property": ["r²SCAN single point, 107 runs (spin-polarised): from 36 s (14 atoms, 576 k-points) to 5.9 min (28 atoms, 288 k-points) on 16 vCPUs (AMD EPYC), summing to 4.7 h.", "phonopy, phonon spectrum and thermal properties from given force constants (14 atoms): 3 s on 4 vCPUs (AMD EPYC).", "phonopy, phonon density of states from given force constants (14 atoms): 2 s on 4 vCPUs (AMD EPYC).", "phonopy, phonon dispersion from given force constants (14 atoms): 2 s on 4 vCPUs (AMD EPYC).", "Together these used 75 vCPU-hours."]}}